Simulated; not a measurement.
{"formula": "La6Ga2NF", "space_group": "Fm-3m", "property": "Bader charges", "method": {"name": "r²SCAN+rVV10, with Bader's analysis of the density", "program": "our DFT code", "known_error": "In our tests on over 100 crystals, our DFT code's and VASP's mean charges of an element differed by 0.01 e in the median, and by about 0.3 e at most, in perchlorates, where our DFT code's match a calculation with all the electrons."}, "notes": ["A Bader charge is not an oxidation state: in a salt it's usually smaller, and in an alloy it also counts how the atoms share the space.", "Our own script averages the atoms' charges, and gives any maximum of the density on a bond between two like atoms of a non-metal or metalloid to those atoms.", "Electrons between the atoms, as in an electride, count as an atom's unless the density has a maximum there."], "values": {"mean_charges_e": {"La": 1.05, "Ga": -1.76, "N": -1.86, "F": -0.9}, "mean_basin_volumes_Å3": {"La": 25.9, "Ga": 37.5, "N": 12.9, "F": 10.6}}, "structure": {"cell": {"a": 10.054}, "sites": [["La", "24e", 0.2439, 0, 0], ["Ga", "8c", 0.25, 0.25, 0.25], ["N", "4a", 0, 0, 0], ["F", "4b", 0.5, 0.5, 0.5]], "relaxed_in": "r²SCAN+rVV10", "starting_structure": "a calculated one from the Alexandria database"}, "ground_state": {"method": "r²SCAN+rVV10", "program": "our DFT code", "energy_above_hull_meV_per_atom": 56, "magnetic_order": "none"}, "run_times": {"this_property": ["Our DFT code, r²SCAN+rVV10 single point with Bader charges (10 atoms, 7×7×7 k-mesh): 31 s on 4 vCPUs (Intel Xeon)."]}}